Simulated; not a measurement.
{"series": "on α-cristobalite SiO₂(101) with 4.9 NH₂ per nm²: MMe₃ binds at N–H and loses Me as CH₄", "what_changes": "the central atom M", "about": "These values are gathered from the members' own records, and the series may have further members that aren't given here. A pair of members is compared in the methods that have both. The methods disagree on it if two put it in opposite orders, each by more than any stated margin, and it's otherwise too close to tell if one is within that margin. Signs are counted likewise. A percentage is null where the mean size is within the margin. Agreement between methods doesn't show that they're right.", "quantities": [{"quantity": "the barrier from the lowest earlier minimum on the surface to the saddle, in eV", "methods_and_checks": ["Plane-wave PAW DFT on slabs in VASP 6.6.1, with no zero-point terms. A learned potential proposed the structures, r²SCAN+rVV10 converged them, and any other method is a single point on those. This sort of step missed our check against measurements. Against 4 measured apparent activation energies, of silanes with silica's OH and of water with Al–CH₃, with zero-point terms added, r²SCAN+rVV10 was off by 0.27 eV on average (31% of their mean size), and too low in 2. On the same structures the error was 0.26 eV (30%) in HSE06-D3(BJ), 0.28 eV (33%) in rev-vdW-DF2, 0.48 eV (56%) in RPBE. Of 5 differences over 0.3 eV between those cases, r²SCAN+rVV10 had the right sign in 3, and was off by 0.45 eV (55%) on average. One reference was measured in supercritical CO₂, and one is our slope through two measured rates. No barrier of a metal precursor, or on a nitride, was checked. As a rough test of energies, one molecule's ligand exchanges in r²SCAN+rVV10 released this share of a whole cycle's measured heat, which includes the film's condensation: 72% for Al₂O₃. These checks, and any counts of repeated searches, are from calculations in our DFT code, another code. On our DFT code's structures for 81 cases, VASP's barriers and energies differed from that code's by a mean 0.016 eV in r²SCAN+rVV10 (1.4% of their mean size), by 0.009 eV or less in HSE06-D3(BJ) and RPBE (under 1%), and by 0.031 eV in rev-vdW-DF2 (3%). In the 38 quickest of 64 cases that were repeated whole, r²SCAN+rVV10's values differed by a median 0.013 eV (1%). But three of those searches ended with another path or site, and had values up to fourfold, or 1.5 eV, apart. RPBE has no dispersion term, so can put a state that dispersion binds, as it does a large adsorbed molecule, far too high. The methods' agreement is therefore also counted without it. A value “on a cluster” is a hybrid's on the slab, corrected to the named method on a cluster that is cut from it, and so isn't independent of that hybrid's."], "members": [{"member": "Al (monomer)", "r²SCAN+rVV10": 1.19, "CCSD(T) on a cluster": 1.41, "HSE06-D3(BJ)": 1.26, "rev-vdW-DF2": 1.17, "RPBE": 1.18, "ωB97M-V on a cluster": 1.4}, {"member": "Ga", "r²SCAN+rVV10": 1.35, "CCSD(T) on a cluster": 1.61, "HSE06-D3(BJ)": 1.44, "rev-vdW-DF2": 1.33, "RPBE": 1.41, "ωB97M-V on a cluster": 1.59}, {"member": "In", "r²SCAN+rVV10": 1.26, "CCSD(T) on a cluster": 1.52, "HSE06-D3(BJ)": 1.38, "rev-vdW-DF2": 1.26, "RPBE": 1.41, "ωB97M-V on a cluster": 1.52}], "agreement": {"margin": 0.03, "all methods but CCSD(T) on a cluster and RPBE and ωB97M-V on a cluster": {"on_each_member's_sign": {"agree": 3, "disagree": 0}, "on_each_pair's_order": {"agree": 3, "disagree": 0}}, "all methods": {"on_each_member's_sign": {"agree": 3, "disagree": 0}, "on_each_pair's_order": {"agree": 2, "disagree": 0, "too_close_to_tell": 1}}, "HSE06-D3(BJ) against r²SCAN+rVV10": {"on_each_member's_sign": {"agree": 3, "disagree": 0}, "on_each_pair's_order": {"agree": 3, "disagree": 0}, "mean_difference": 0.0933, "mean_absolute_difference_as_percent_of_the_mean_size": 7.4, "mean_absolute_difference_in_changes_between_members_as_percent_of_their_mean_size": 31.2}, "rev-vdW-DF2 against r²SCAN+rVV10": {"on_each_member's_sign": {"agree": 3, "disagree": 0}, "on_each_pair's_order": {"agree": 3, "disagree": 0}, "mean_difference": -0.0133, "mean_absolute_difference_as_percent_of_the_mean_size": 1.1, "mean_absolute_difference_in_changes_between_members_as_percent_of_their_mean_size": 12.5}, "CCSD(T) on a cluster against r²SCAN+rVV10": {"on_each_member's_sign": {"agree": 3, "disagree": 0}, "on_each_pair's_order": {"agree": 3, "disagree": 0}, "mean_difference": 0.247, "mean_absolute_difference_as_percent_of_the_mean_size": 19.5, "mean_absolute_difference_in_changes_between_members_as_percent_of_their_mean_size": 25.0}, "RPBE against r²SCAN+rVV10": {"on_each_member's_sign": {"agree": 3, "disagree": 0}, "on_each_pair's_order": {"agree": 2, "disagree": 0, "too_close_to_tell": 1}, "mean_difference": 0.0667, "mean_absolute_difference_as_percent_of_the_mean_size": 5.8, "mean_absolute_difference_in_changes_between_members_as_percent_of_their_mean_size": 100.0}, "ωB97M-V on a cluster against r²SCAN+rVV10": {"on_each_member's_sign": {"agree": 3, "disagree": 0}, "on_each_pair's_order": {"agree": 3, "disagree": 0}, "mean_difference": 0.237, "mean_absolute_difference_as_percent_of_the_mean_size": 18.7, "mean_absolute_difference_in_changes_between_members_as_percent_of_their_mean_size": 31.2}}}, {"quantity": "the largest rise on the whole way from the reactants to the products, any desorption included, in eV", "methods_and_checks": ["Plane-wave PAW DFT on slabs in VASP 6.6.1, with no zero-point terms. A learned potential proposed the structures, r²SCAN+rVV10 converged them, and any other method is a single point on those. This sort of step missed our check against measurements. Against 4 measured apparent activation energies, of silanes with silica's OH and of water with Al–CH₃, with zero-point terms added, r²SCAN+rVV10 was off by 0.27 eV on average (31% of their mean size), and too low in 2. On the same structures the error was 0.26 eV (30%) in HSE06-D3(BJ), 0.28 eV (33%) in rev-vdW-DF2, 0.48 eV (56%) in RPBE. Of 5 differences over 0.3 eV between those cases, r²SCAN+rVV10 had the right sign in 3, and was off by 0.45 eV (55%) on average. One reference was measured in supercritical CO₂, and one is our slope through two measured rates. No barrier of a metal precursor, or on a nitride, was checked. As a rough test of energies, one molecule's ligand exchanges in r²SCAN+rVV10 released this share of a whole cycle's measured heat, which includes the film's condensation: 72% for Al₂O₃. These checks, and any counts of repeated searches, are from calculations in our DFT code, another code. On our DFT code's structures for 81 cases, VASP's barriers and energies differed from that code's by a mean 0.016 eV in r²SCAN+rVV10 (1.4% of their mean size), by 0.009 eV or less in HSE06-D3(BJ) and RPBE (under 1%), and by 0.031 eV in rev-vdW-DF2 (3%). In the 38 quickest of 64 cases that were repeated whole, r²SCAN+rVV10's values differed by a median 0.013 eV (1%). But three of those searches ended with another path or site, and had values up to fourfold, or 1.5 eV, apart. RPBE has no dispersion term, so can put a state that dispersion binds, as it does a large adsorbed molecule, far too high. The methods' agreement is therefore also counted without it. A value “on a cluster” is a hybrid's on the slab, corrected to the named method on a cluster that is cut from it, and so isn't independent of that hybrid's."], "members": [{"member": "Al (monomer)", "r²SCAN+rVV10": 1.19, "CCSD(T) on a cluster": 1.41, "HSE06-D3(BJ)": 1.26, "rev-vdW-DF2": 1.17, "RPBE": 1.18, "ωB97M-V on a cluster": 1.4}, {"member": "Ga", "r²SCAN+rVV10": 1.35, "CCSD(T) on a cluster": 1.61, "HSE06-D3(BJ)": 1.44, "rev-vdW-DF2": 1.33, "RPBE": 1.41, "ωB97M-V on a cluster": 1.59}, {"member": "In", "r²SCAN+rVV10": 1.26, "CCSD(T) on a cluster": 1.52, "HSE06-D3(BJ)": 1.38, "rev-vdW-DF2": 1.26, "RPBE": 1.41, "ωB97M-V on a cluster": 1.52}], "agreement": {"margin": 0.03, "all methods but CCSD(T) on a cluster and RPBE and ωB97M-V on a cluster": {"on_each_member's_sign": {"agree": 3, "disagree": 0}, "on_each_pair's_order": {"agree": 3, "disagree": 0}}, "all methods": {"on_each_member's_sign": {"agree": 3, "disagree": 0}, "on_each_pair's_order": {"agree": 2, "disagree": 0, "too_close_to_tell": 1}}, "HSE06-D3(BJ) against r²SCAN+rVV10": {"on_each_member's_sign": {"agree": 3, "disagree": 0}, "on_each_pair's_order": {"agree": 3, "disagree": 0}, "mean_difference": 0.0933, "mean_absolute_difference_as_percent_of_the_mean_size": 7.4, "mean_absolute_difference_in_changes_between_members_as_percent_of_their_mean_size": 31.2}, "rev-vdW-DF2 against r²SCAN+rVV10": {"on_each_member's_sign": {"agree": 3, "disagree": 0}, "on_each_pair's_order": {"agree": 3, "disagree": 0}, "mean_difference": -0.0133, "mean_absolute_difference_as_percent_of_the_mean_size": 1.1, "mean_absolute_difference_in_changes_between_members_as_percent_of_their_mean_size": 12.5}, "CCSD(T) on a cluster against r²SCAN+rVV10": {"on_each_member's_sign": {"agree": 3, "disagree": 0}, "on_each_pair's_order": {"agree": 3, "disagree": 0}, "mean_difference": 0.247, "mean_absolute_difference_as_percent_of_the_mean_size": 19.5, "mean_absolute_difference_in_changes_between_members_as_percent_of_their_mean_size": 25.0}, "RPBE against r²SCAN+rVV10": {"on_each_member's_sign": {"agree": 3, "disagree": 0}, "on_each_pair's_order": {"agree": 2, "disagree": 0, "too_close_to_tell": 1}, "mean_difference": 0.0667, "mean_absolute_difference_as_percent_of_the_mean_size": 5.8, "mean_absolute_difference_in_changes_between_members_as_percent_of_their_mean_size": 100.0}, "ωB97M-V on a cluster against r²SCAN+rVV10": {"on_each_member's_sign": {"agree": 3, "disagree": 0}, "on_each_pair's_order": {"agree": 3, "disagree": 0}, "mean_difference": 0.237, "mean_absolute_difference_as_percent_of_the_mean_size": 18.7, "mean_absolute_difference_in_changes_between_members_as_percent_of_their_mean_size": 31.2}}}, {"quantity": "the saddle's energy from the gas, in eV", "methods_and_checks": ["Plane-wave PAW DFT on slabs in VASP 6.6.1, with no zero-point terms. A learned potential proposed the structures, r²SCAN+rVV10 converged them, and any other method is a single point on those. This sort of step missed our check against measurements. Against 4 measured apparent activation energies, of silanes with silica's OH and of water with Al–CH₃, with zero-point terms added, r²SCAN+rVV10 was off by 0.27 eV on average (31% of their mean size), and too low in 2. On the same structures the error was 0.26 eV (30%) in HSE06-D3(BJ), 0.28 eV (33%) in rev-vdW-DF2, 0.48 eV (56%) in RPBE. Of 5 differences over 0.3 eV between those cases, r²SCAN+rVV10 had the right sign in 3, and was off by 0.45 eV (55%) on average. One reference was measured in supercritical CO₂, and one is our slope through two measured rates. No barrier of a metal precursor, or on a nitride, was checked. As a rough test of energies, one molecule's ligand exchanges in r²SCAN+rVV10 released this share of a whole cycle's measured heat, which includes the film's condensation: 72% for Al₂O₃. These checks, and any counts of repeated searches, are from calculations in our DFT code, another code. On our DFT code's structures for 81 cases, VASP's barriers and energies differed from that code's by a mean 0.016 eV in r²SCAN+rVV10 (1.4% of their mean size), by 0.009 eV or less in HSE06-D3(BJ) and RPBE (under 1%), and by 0.031 eV in rev-vdW-DF2 (3%). In the 38 quickest of 64 cases that were repeated whole, r²SCAN+rVV10's values differed by a median 0.013 eV (1%). But three of those searches ended with another path or site, and had values up to fourfold, or 1.5 eV, apart. RPBE has no dispersion term, so can put a state that dispersion binds, as it does a large adsorbed molecule, far too high. The methods' agreement is therefore also counted without it. A value “on a cluster” is a hybrid's on the slab, corrected to the named method on a cluster that is cut from it, and so isn't independent of that hybrid's."], "members": [{"member": "Al (monomer)", "r²SCAN+rVV10": -0.37, "CCSD(T) on a cluster": -0.16, "HSE06-D3(BJ)": -0.31, "rev-vdW-DF2": -0.24, "RPBE": 0.54, "ωB97M-V on a cluster": -0.14}, {"member": "Ga", "r²SCAN+rVV10": 0.23, "CCSD(T) on a cluster": 0.42, "HSE06-D3(BJ)": 0.29, "rev-vdW-DF2": 0.34, "RPBE": 1.17, "ωB97M-V on a cluster": 0.44}, {"member": "In", "r²SCAN+rVV10": 0.12, "CCSD(T) on a cluster": 0.31, "HSE06-D3(BJ)": 0.2, "rev-vdW-DF2": 0.26, "RPBE": 1.2, "ωB97M-V on a cluster": 0.34}], "agreement": {"margin": 0.03, "all methods but CCSD(T) on a cluster and RPBE and ωB97M-V on a cluster": {"on_each_member's_sign": {"agree": 3, "disagree": 0}, "on_each_pair's_order": {"agree": 3, "disagree": 0}}, "all methods": {"on_each_member's_sign": {"agree": 2, "disagree": 1}, "on_each_pair's_order": {"agree": 2, "disagree": 0, "too_close_to_tell": 1}}, "HSE06-D3(BJ) against r²SCAN+rVV10": {"on_each_member's_sign": {"agree": 3, "disagree": 0}, "on_each_pair's_order": {"agree": 3, "disagree": 0}, "mean_difference": 0.0667, "mean_absolute_difference_as_percent_of_the_mean_size": 27.8, "mean_absolute_difference_in_changes_between_members_as_percent_of_their_mean_size": 3.3}, "rev-vdW-DF2 against r²SCAN+rVV10": {"on_each_member's_sign": {"agree": 3, "disagree": 0}, "on_each_pair's_order": {"agree": 3, "disagree": 0}, "mean_difference": 0.127, "mean_absolute_difference_as_percent_of_the_mean_size": 52.8, "mean_absolute_difference_in_changes_between_members_as_percent_of_their_mean_size": 5.0}, "CCSD(T) on a cluster against r²SCAN+rVV10": {"on_each_member's_sign": {"agree": 3, "disagree": 0}, "on_each_pair's_order": {"agree": 3, "disagree": 0}, "mean_difference": 0.197, "mean_absolute_difference_as_percent_of_the_mean_size": 81.9, "mean_absolute_difference_in_changes_between_members_as_percent_of_their_mean_size": 3.3}, "RPBE against r²SCAN+rVV10": {"on_each_member's_sign": {"agree": 2, "disagree": 1}, "on_each_pair's_order": {"agree": 2, "disagree": 0, "too_close_to_tell": 1}, "mean_difference": 0.977, "mean_absolute_difference_as_percent_of_the_mean_size": 406.9, "mean_absolute_difference_in_changes_between_members_as_percent_of_their_mean_size": 28.3}, "ωB97M-V on a cluster against r²SCAN+rVV10": {"on_each_member's_sign": {"agree": 3, "disagree": 0}, "on_each_pair's_order": {"agree": 3, "disagree": 0}, "mean_difference": 0.22, "mean_absolute_difference_as_percent_of_the_mean_size": 91.7, "mean_absolute_difference_in_changes_between_members_as_percent_of_their_mean_size": 3.3}}}, {"quantity": "the adsorption energy, in eV", "methods_and_checks": ["Plane-wave PAW DFT on slabs in VASP 6.6.1, with no zero-point terms. A learned potential proposed the structures, r²SCAN+rVV10 converged them, and any other method is a single point on those. This sort of step missed our check against measurements. Against 4 measured apparent activation energies, of silanes with silica's OH and of water with Al–CH₃, with zero-point terms added, r²SCAN+rVV10 was off by 0.27 eV on average (31% of their mean size), and too low in 2. On the same structures the error was 0.26 eV (30%) in HSE06-D3(BJ), 0.28 eV (33%) in rev-vdW-DF2, 0.48 eV (56%) in RPBE. Of 5 differences over 0.3 eV between those cases, r²SCAN+rVV10 had the right sign in 3, and was off by 0.45 eV (55%) on average. One reference was measured in supercritical CO₂, and one is our slope through two measured rates. No barrier of a metal precursor, or on a nitride, was checked. As a rough test of energies, one molecule's ligand exchanges in r²SCAN+rVV10 released this share of a whole cycle's measured heat, which includes the film's condensation: 72% for Al₂O₃. These checks, and any counts of repeated searches, are from calculations in our DFT code, another code. On our DFT code's structures for 81 cases, VASP's barriers and energies differed from that code's by a mean 0.016 eV in r²SCAN+rVV10 (1.4% of their mean size), by 0.009 eV or less in HSE06-D3(BJ) and RPBE (under 1%), and by 0.031 eV in rev-vdW-DF2 (3%). In the 38 quickest of 64 cases that were repeated whole, r²SCAN+rVV10's values differed by a median 0.013 eV (1%). But three of those searches ended with another path or site, and had values up to fourfold, or 1.5 eV, apart. RPBE has no dispersion term, so can put a state that dispersion binds, as it does a large adsorbed molecule, far too high. The methods' agreement is therefore also counted without it. A value “on a cluster” is a hybrid's on the slab, corrected to the named method on a cluster that is cut from it, and so isn't independent of that hybrid's."], "members": [{"member": "Al (monomer)", "r²SCAN+rVV10": -1.56, "CCSD(T) on a cluster": -1.58, "HSE06-D3(BJ)": -1.57, "rev-vdW-DF2": -1.41, "RPBE": -0.64, "ωB97M-V on a cluster": -1.55}, {"member": "Ga", "r²SCAN+rVV10": -1.12, "CCSD(T) on a cluster": -1.2, "HSE06-D3(BJ)": -1.15, "rev-vdW-DF2": -0.99, "RPBE": -0.23, "ωB97M-V on a cluster": -1.15}, {"member": "In", "r²SCAN+rVV10": -1.15, "CCSD(T) on a cluster": -1.21, "HSE06-D3(BJ)": -1.18, "rev-vdW-DF2": -1.0, "RPBE": -0.21, "ωB97M-V on a cluster": -1.19}], "agreement": {"margin": 0.03, "all methods but CCSD(T) on a cluster and RPBE and ωB97M-V on a cluster": {"on_each_member's_sign": {"agree": 3, "disagree": 0}, "on_each_pair's_order": {"agree": 2, "disagree": 0, "too_close_to_tell": 1}}, "all methods": {"on_each_member's_sign": {"agree": 3, "disagree": 0}, "on_each_pair's_order": {"agree": 2, "disagree": 0, "too_close_to_tell": 1}}, "HSE06-D3(BJ) against r²SCAN+rVV10": {"on_each_member's_sign": {"agree": 3, "disagree": 0}, "on_each_pair's_order": {"agree": 2, "disagree": 0, "too_close_to_tell": 1}, "mean_difference": -0.0233, "mean_absolute_difference_as_percent_of_the_mean_size": 1.8, "mean_absolute_difference_in_changes_between_members_as_percent_of_their_mean_size": 4.5}, "rev-vdW-DF2 against r²SCAN+rVV10": {"on_each_member's_sign": {"agree": 3, "disagree": 0}, "on_each_pair's_order": {"agree": 2, "disagree": 0, "too_close_to_tell": 1}, "mean_difference": 0.143, "mean_absolute_difference_as_percent_of_the_mean_size": 11.2, "mean_absolute_difference_in_changes_between_members_as_percent_of_their_mean_size": 4.5}, "CCSD(T) on a cluster against r²SCAN+rVV10": {"on_each_member's_sign": {"agree": 3, "disagree": 0}, "on_each_pair's_order": {"agree": 2, "disagree": 0, "too_close_to_tell": 1}, "mean_difference": -0.0533, "mean_absolute_difference_as_percent_of_the_mean_size": 4.2, "mean_absolute_difference_in_changes_between_members_as_percent_of_their_mean_size": 13.6}, "RPBE against r²SCAN+rVV10": {"on_each_member's_sign": {"agree": 3, "disagree": 0}, "on_each_pair's_order": {"agree": 2, "disagree": 0, "too_close_to_tell": 1}, "mean_difference": 0.917, "mean_absolute_difference_as_percent_of_the_mean_size": 71.8, "mean_absolute_difference_in_changes_between_members_as_percent_of_their_mean_size": 11.4}, "ωB97M-V on a cluster against r²SCAN+rVV10": {"on_each_member's_sign": {"agree": 3, "disagree": 0}, "on_each_pair's_order": {"agree": 2, "disagree": 0, "too_close_to_tell": 1}, "mean_difference": -0.02, "mean_absolute_difference_as_percent_of_the_mean_size": 2.1, "mean_absolute_difference_in_changes_between_members_as_percent_of_their_mean_size": 11.4}}}, {"quantity": "the reaction energy, in eV", "methods_and_checks": ["Plane-wave PAW DFT on slabs in VASP 6.6.1, with no zero-point terms. A learned potential proposed the structures, r²SCAN+rVV10 converged them, and any other method is a single point on those. This sort of step missed our check against measurements. Against 4 measured apparent activation energies, of silanes with silica's OH and of water with Al–CH₃, with zero-point terms added, r²SCAN+rVV10 was off by 0.27 eV on average (31% of their mean size), and too low in 2. On the same structures the error was 0.26 eV (30%) in HSE06-D3(BJ), 0.28 eV (33%) in rev-vdW-DF2, 0.48 eV (56%) in RPBE. Of 5 differences over 0.3 eV between those cases, r²SCAN+rVV10 had the right sign in 3, and was off by 0.45 eV (55%) on average. One reference was measured in supercritical CO₂, and one is our slope through two measured rates. No barrier of a metal precursor, or on a nitride, was checked. As a rough test of energies, one molecule's ligand exchanges in r²SCAN+rVV10 released this share of a whole cycle's measured heat, which includes the film's condensation: 72% for Al₂O₃. These checks, and any counts of repeated searches, are from calculations in our DFT code, another code. On our DFT code's structures for 81 cases, VASP's barriers and energies differed from that code's by a mean 0.016 eV in r²SCAN+rVV10 (1.4% of their mean size), by 0.009 eV or less in HSE06-D3(BJ) and RPBE (under 1%), and by 0.031 eV in rev-vdW-DF2 (3%). In the 38 quickest of 64 cases that were repeated whole, r²SCAN+rVV10's values differed by a median 0.013 eV (1%). But three of those searches ended with another path or site, and had values up to fourfold, or 1.5 eV, apart. RPBE has no dispersion term, so can put a state that dispersion binds, as it does a large adsorbed molecule, far too high. The methods' agreement is therefore also counted without it. A value “on a cluster” is a hybrid's on the slab, corrected to the named method on a cluster that is cut from it, and so isn't independent of that hybrid's."], "members": [{"member": "Al (monomer)", "r²SCAN+rVV10": -2.19, "HSE06-D3(BJ)": -2.11, "rev-vdW-DF2": -2.02, "RPBE": -1.4}, {"member": "Ga", "r²SCAN+rVV10": -1.42, "HSE06-D3(BJ)": -1.36, "rev-vdW-DF2": -1.27, "RPBE": -0.64}, {"member": "In", "r²SCAN+rVV10": -1.42, "HSE06-D3(BJ)": -1.38, "rev-vdW-DF2": -1.26, "RPBE": -0.64}], "agreement": {"margin": 0.03, "all methods but RPBE": {"on_each_member's_sign": {"agree": 3, "disagree": 0}, "on_each_pair's_order": {"agree": 2, "disagree": 0, "too_close_to_tell": 1}}, "all methods": {"on_each_member's_sign": {"agree": 3, "disagree": 0}, "on_each_pair's_order": {"agree": 2, "disagree": 0, "too_close_to_tell": 1}}, "HSE06-D3(BJ) against r²SCAN+rVV10": {"on_each_member's_sign": {"agree": 3, "disagree": 0}, "on_each_pair's_order": {"agree": 2, "disagree": 0, "too_close_to_tell": 1}, "mean_difference": 0.06, "mean_absolute_difference_as_percent_of_the_mean_size": 3.6, "mean_absolute_difference_in_changes_between_members_as_percent_of_their_mean_size": 5.2}, "rev-vdW-DF2 against r²SCAN+rVV10": {"on_each_member's_sign": {"agree": 3, "disagree": 0}, "on_each_pair's_order": {"agree": 2, "disagree": 0, "too_close_to_tell": 1}, "mean_difference": 0.16, "mean_absolute_difference_as_percent_of_the_mean_size": 9.5, "mean_absolute_difference_in_changes_between_members_as_percent_of_their_mean_size": 2.6}, "RPBE against r²SCAN+rVV10": {"on_each_member's_sign": {"agree": 3, "disagree": 0}, "on_each_pair's_order": {"agree": 2, "disagree": 0, "too_close_to_tell": 1}, "mean_difference": 0.783, "mean_absolute_difference_as_percent_of_the_mean_size": 46.7, "mean_absolute_difference_in_changes_between_members_as_percent_of_their_mean_size": 1.3}}}]}